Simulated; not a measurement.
{"material": "amorphous Sn₇₅In₁₆Zn₉ oxide", "nominal_atomic_percent": {"In": 5.65, "O": 64.66, "Sn": 26.5, "Zn": 3.18}, "how_its_cells_were_made": "The learned potential PET-MAD-S 1.6 cooled 6 melts of about 100 atoms (starting temperature 3300 to 3800 K) at 73 to 83 K/ps, with its pressure corrected to DFT's, to 45% of their starting temperature, and then to 300 K in a few ps. VASP, in r²SCAN+rVV10 without spin, then relaxed each glass's atoms and volume at 0 K. Springs kept the hot anions from pairing. So fast a quench leaves more disorder than a real glass has, and the composition may really crystallise or unmix.", "cell": "Number 4 of 6. One cell's values scatter about the glass's.", "atoms_in_the_cell": {"In": 6, "O": 66, "Sn": 27, "Zn": 3}, "structure": {"method": "A learned potential's quench, last relaxed in r²SCAN+rVV10 by our DFT code.", "cubic_cell_side_angstrom": 10.886, "positions_angstrom": {"In": [[3.19, 6.92, 2.15], [3.39, 0.63, 10.45], [1.83, 5.17, 8.23], [3.0, 1.81, 2.99], [7.0, 1.8, 1.08], [8.58, 3.89, 9.85]], "O": [[1.9, 0.29, 4.09], [4.65, 7.06, 0.29], [8.33, 5.11, 7.91], [7.25, 10.6, 7.75], [7.5, 7.77, 9.3], [8.32, 2.17, 7.67], [5.94, 6.9, 6.87], [8.15, 3.98, 5.65], [2.68, 7.16, 8.53], [1.82, 7.74, 0.51], [9.26, 5.98, 10.22], [2.0, 2.11, 9.62], [2.24, 9.81, 9.44], [2.42, 5.55, 6.3], [6.89, 8.78, 0.85], [1.75, 3.26, 4.03], [3.78, 10.07, 6.14], [3.68, 7.7, 5.19], [8.31, 8.15, 3.03], [4.43, 0.2, 3.38], [0.96, 5.13, 10.11], [3.05, 2.87, 6.56], [2.46, 5.0, 1.62], [4.34, 3.27, 3.65], [9.78, 9.96, 5.52], [7.06, 2.9, 3.09], [1.67, 0.49, 7.29], [8.74, 0.37, 0.58], [6.78, 2.47, 9.81], [6.59, 9.03, 5.37], [7.49, 6.45, 4.7], [4.88, 6.07, 3.02], [6.71, 5.26, 9.97], [5.22, 5.05, 5.27], [9.8, 4.39, 3.69], [10.38, 9.91, 2.88], [0.95, 0.4, 0.86], [4.83, 8.56, 3.12], [10.14, 8.57, 0.74], [4.51, 1.15, 8.68], [10.79, 7.99, 9.07], [9.93, 1.66, 2.99], [5.46, 0.57, 0.48], [1.76, 6.03, 3.88], [3.47, 4.42, 9.62], [3.19, 2.16, 1.01], [10.71, 6.08, 7.11], [3.63, 9.65, 0.69], [2.09, 8.63, 2.97], [5.72, 3.7, 7.81], [1.37, 8.6, 6.31], [5.48, 3.55, 0.94], [10.16, 2.4, 9.8], [7.07, 10.73, 2.67], [0.46, 3.61, 7.55], [8.54, 8.18, 7.02], [10.27, 0.01, 8.22], [7.33, 5.76, 1.83], [5.48, 1.33, 6.15], [10.29, 1.75, 5.68], [8.65, 3.1, 0.91], [0.61, 3.2, 1.34], [7.92, 0.98, 5.02], [4.8, 8.88, 8.55], [10.56, 6.07, 1.88], [10.09, 7.12, 4.57]], "Sn": [[0.96, 9.44, 1.5], [6.7, 6.92, 0.14], [10.82, 0.38, 4.28], [0.52, 1.83, 8.34], [8.69, 2.68, 4.24], [0.8, 4.57, 2.81], [3.3, 4.18, 5.13], [5.33, 3.9, 9.85], [9.21, 6.9, 8.38], [8.6, 9.64, 1.72], [0.08, 6.78, 0.01], [6.39, 1.66, 7.95], [5.39, 9.95, 1.76], [3.47, 8.25, 10.02], [8.89, 6.15, 3.08], [0.87, 9.5, 8.03], [3.59, 1.03, 6.88], [5.55, 7.18, 4.67], [5.77, 4.35, 2.7], [2.16, 3.66, 0.11], [8.91, 0.51, 6.75], [10.2, 1.73, 0.86], [6.71, 4.99, 6.63], [8.56, 8.39, 5.03], [3.31, 9.56, 4.28], [0.94, 6.8, 5.55], [6.6, 8.68, 7.7]], "Zn": [[6.18, 0.26, 4.6], [3.58, 8.12, 7.07], [9.75, 4.2, 6.75]]}}, "density": {"method": "The volume that VASP's r²SCAN+rVV10 gave after the learned potential's quench.", "known_error": "It was 4% from the measured density (root mean square) in 45 oxide glasses and dense films.", "g_per_cm3": 6.62}, "thermal_conductivity": {"method": "Calculated by the harmonic theory of Allen and Feldman, in r²SCAN+rVV10 without spin, by our plane-wave PAW DFT code. That relaxed the cell's atoms again at its volume, to 0.003 eV/Å, and found its force constants by perturbation theory, at 500 eV and Γ. They were interpolated to 4×4×4 wavevectors, with the long-ranged forces of the Born charges. A mode's diffusivity sums its couplings to the others by the heat flux, and we gave that sum's delta function a Gaussian's standard deviation of 1 meV, which is four spacings of the lower half of the modes. The modes have Bose–Einstein statistics, and the structure is frozen at every temperature. Anharmonicity, the long free paths of sound waves, any electrons' heat and a film's interfaces are left out.", "known_error": "It usually reads low, and it failed its check on films. For about 55 bulk oxide glasses at room temperature, it gave a median 0.8 of the measured value, and 0.65 to 1.1 for eight in ten. About a quarter of those were measured as diffusivities, which we multiplied by our own heat capacities. For 19 oxide and nitride films the median was 0.8 too, but that range was 0.5 to 1.6, and it predicted the changes between one laboratory's films no better than assuming none. In–Zn and In–Ga–Zn oxides read 0.45 to 0.75, and no oxide of Hf or Zr could be checked. Other temperatures are nearly unchecked, and the cold values can be much lower still, as Si₃N₄'s was at 100 K.", "at_300_k_w_per_m_k": 0.808, "along_x_y_and_z_at_300_k_w_per_m_k": [0.808, 0.803, 0.813], "by_temperature_w_per_m_k": {"100 K": 0.432, "150 K": 0.58, "200 K": 0.684, "250 K": 0.757, "300 K": 0.808, "400 K": 0.871, "500 K": 0.906, "600 K": 0.927}}, "dielectric_response": {"method": "Perturbation theory in r²SCAN+rVV10 by our DFT code, on a shifted 2×2×2 mesh, with the ions' part from the harmonic modes at Γ. One soft mode can dominate that part in a cell.", "known_error": "These weren't themselves checked against measurements. In 356 oxide cells both constants were a median 2% above those of a method in VASP, whose static constant erred by about 25% against measured oxides. That one was 1.6 to 1.8 times too high for five of nine films with much La or Zr, and only 0.4 to 0.6 of the four highest measured constants, those of Nb₂O₅, SrTa₂O₆, LaLuO₃ and a bismuth borate.", "electronic_dielectric_constant": 4.35, "static_dielectric_constant": 14.0, "mean_born_charges_e": {"In": 3.51, "O": -2.09, "Sn": 4.08, "Zn": 2.24}}, "run_times": ["r²SCAN+rVV10 relaxation, perturbation theory with a field and Allen–Feldman sums in our DFT code (102 atoms): 758 s on 16 vCPUs (AMD EPYC)."]}